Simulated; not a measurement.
{"formula": "SrHfS3", "space_group": "Pnma", "property": "relaxed structure and formation energy", "method": {"name": "r²SCAN", "program": "dft", "known_error": "On compounds other than oxides and halides in our tests, it missed measured formation enthalpies by 0.06 eV per atom and volumes by 1.6% on average. Its competing phases and elements may have used any of our builds. Put on one zero, their energies agreed within 0.13 meV per atom in nine of ten, but about one magnetic run in fifty ended in another state."}, "notes": ["A learned potential took the relaxation's first steps, and DFT finished it. No distortion of lower symmetry was looked for, except any that an order of spins or orbitals brings, so the crystal may be unstable against one.", "The values with spin–orbit coupling rest on a further run, with no atom moved. All the others leave it out.", "The hull is built from a list of measured and predicted phases of these elements, in the same method. Most of those were relaxed by a learned potential and then loosely by DFT, which in a few left the potential's cell as it was.", "In our tests the cohesive energies of 22 transition metals missed by 0.4 eV per atom on average, and a compound carries its elements' errors in proportion.", "A label such as S1 counts that element's sites, in the structure's order.", "The relaxed crystal is itself among the listed phases, one from the Materials Project.", "The gap in r²SCAN is typically 20 to 30% too narrow, by our tests.", "With spin–orbit coupling a gap in r²SCAN is usually too narrow, so it needn't be nearer the real one than the gap without."], "structure": {"cell": {"a": 7.088, "b": 9.746, "c": 6.741}, "sites": [["Sr", "4c", 0.0768, 0.25, 0.4768], ["Hf", "4a", 0, 0, 0], ["S", "4c", 0.4823, 0.25, 0.5941], ["S", "8d", 0.1981, 0.548, 0.694]], "relaxed_in": "r²SCAN", "before_relaxation": {"source": "a calculated one from the Materials Project", "space_group": "Pnma", "cell": {"a": 7.082, "b": 9.741, "c": 6.73}, "sites": [["Sr", "4c", 0.0771, 0.25, 0.4766], ["Hf", "4a", 0, 0, 0], ["S", "4c", 0.4833, 0.25, 0.5928], ["S", "8d", 0.1984, 0.5473, 0.6942]]}}, "values": {"formation_energy_eV_per_atom": -2.091, "energy_above_hull_meV_per_atom": 7, "cohesive_energy_eV_per_atom": 5.49, "band_gap_eV": 1.82, "gap_is_direct": true, "least_direct_gap_eV": 1.82, "density_g_per_cm3": 5.17, "volume_Å3_per_atom": 23.28, "magnetic_order": "none", "formation_energy_with_spin_orbit_eV_per_atom": -2.089, "band_gap_with_spin_orbit_eV": 1.71, "least_direct_gap_with_spin_orbit_eV": 1.71, "dimensions_of_bonding": 3, "is_polar": false, "nearest_neighbours_Å": {"Hf–S": 2.52, "Sr–S": 2.97}, "neighbours": {"Sr": "8 S at 2.97 to 3.36 Å [1 more S at 3.91 Å]", "Hf": "6 S (2 at 2.52, 2 at 2.54 and 2 at 2.55 Å) [HfS₆ octahedron]", "S1": "2 Hf at 2.52 Å (150° apart) and 2 Sr at 2.97 and 2.98 Å", "S2": "2 Hf at 2.54 and 2.55 Å (148° apart) and 3 Sr (1 at 3.00, 1 at 3.17 and 1 at 3.36 Å)"}, "shortest_distances_of_other_pairs_Å": {"Sr–Hf": 3.87}, "lowest_mixture_of_other_formulas": [{"formula": "Sr2Hf3S8", "space_group": "C2/m", "share_of_atoms": 0.867, "formation_energy_eV_per_atom": -2.017, "structure_is_from": "Alexandria"}, {"formula": "SrS", "space_group": "Fm-3m", "share_of_atoms": 0.133, "formation_energy_eV_per_atom": -2.464, "structure_is_from": "the Materials Project"}], "energy_above_that_mixture_meV_per_atom": -14}, "notes_on_the_results": {"notes": ["Through its 8 S, Sr shares faces with 2 Hf, edges with 4 Sr and 4 Hf, and corners with 6 Sr and 2 Hf. Through its 6 S, Hf shares faces with 2 Sr, edges with 4 Sr, and corners with 2 Sr and 6 Hf (Hf–S–Hf 148 to 150°).", "The formation energy is relative to fcc Sr (ferromagnetic in r²SCAN, unlike the real metal; the moments lower that metal by about 8 meV per Sr atom), hcp Hf and orthorhombic S₈.", "The crystal lies 7 meV per atom above another structure of this formula, one from OQMD in space group Pnma too but with its atoms arranged differently. That structure has a formation energy of −2.097 eV per atom and 22.8 Å³ per atom, and is listed with 20 atoms in its primitive cell. On its own mesh of k-points, that structure's gap is 1.0 eV in r²SCAN.", "No moments survive from a start with parallel spins.", "The band gap is direct, at Γ."]}, "run_times": {"relaxation_and_ground_state": ["r²SCAN single point, 3 runs (20 atoms): from 11 s (18 k-points) to 24 s (90 k-points) on 4 vCPUs (AMD EPYC), summing to 57 s.", "r²SCAN relaxation (20 atoms, 24 k-points, 4 steps): 9 s on 16 vCPUs (AMD EPYC).", "r²SCAN single point with band energies, 2 runs (20 atoms, 24 k-points): 8 s (bands at 25 k-points) and 10 s (bands at 57 k-points) on 16 vCPUs (AMD EPYC).", "r²SCAN single point with band energies, 2 runs (20 atoms, 24 k-points): 14 s (bands at 7 k-points) and 40 s (bands at 10 k-points) on 4 vCPUs (AMD EPYC).", "r²SCAN+SOC single point with band energies, 2 runs (20 atoms, 18 k-points): 15 s (bands at 12 k-points) and 21 s (with a search for the band edges over many further k-points) on 16 vCPUs (AMD EPYC).", "Together these used 24 vCPU-minutes."]}}